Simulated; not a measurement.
{"formula": "HfCuAu4", "space_group": "C2/m", "property": "orbital make-up of the electronic states", "method": {"name": "r²SCAN, with Löwdin's projections of the states", "program": "our DFT code", "known_error": "In our tests on 61 crystals, our DFT code and VASP agreed within 0.05 eV on a centre and 1 point on a share nine times in ten, but another choice of orbitals often changes a share by 10 to 60% of itself, and typically moves a centre by 0.1 eV, or by 0.3 for an early metal's d and 0.7 for a metal's p."}, "notes": ["Our DFT code projects the states on free atoms' orbitals, made orthogonal by Löwdin's method, and our own script averages over energy, so counts and shares are approximate.", "A shell's centre is the mean energy of the middle 80% of its filled states, over all its element's atoms, and its marks are the means around their 10% and 90% points. Its count includes its share of the bonds, so a formally empty shell has one too.", "Energies are from the Fermi level, and states are counted down to −12 eV, or −17 for Hf 5d. A shell may have gaps between its marks, so its centre is a mean and needn't be a level. Weight in a distant band can pull a mark far out, and the centre too.", "Densities of states are of both spins, and are converged to about 5%, except beside narrow peaks and in dips. Those at the Fermi level are averaged over about 0.1 eV, so beside a steep edge they take in its tail.", "The rest of the states lies in shells that aren't named, such as most elements' outer s, or in no orbital, as between the atoms. Most metals' empty p shells aren't projected on, so their neighbours' counts and shares take in part of that weight.", "These states are calculated without spin–orbit coupling, which would split Au 5d and Hf 5d."], "values": {"filled_shells": {"Hf 5d": {"electrons_per_atom": 3.2, "centre_eV": -3.11, "lower_mark_eV": -6.7, "upper_mark_eV": -0.3}, "Cu 3d": {"electrons_per_atom": 9.8, "centre_eV": -2.25, "lower_mark_eV": -3.7, "upper_mark_eV": -1.5}, "Au 5d": {"electrons_per_atom": 9.6, "centre_eV": -4.86, "lower_mark_eV": -6.5, "upper_mark_eV": -3.0}}, "states_at_the_fermi_level_per_eV_per_atom": 0.46, "mean_states_per_eV_per_atom_in_ranges_from_the_fermi_level": {"−1.5 to 0 eV": 0.47, "−0.3 to 0 eV": 0.52, "0 to 0.3 eV": 0.42, "0 to 1.5 eV": 0.25}, "shares_at_the_fermi_level_percent": {"Hf 5d": 43, "Au 5d": 12, "Cu 3d": 7, "the rest": 38}, "states_at_the_fermi_level_per_eV_per_atom_of_its_element": {"Hf 5d": 1.2, "Cu 3d": 0.19, "Au 5d": 0.085}}, "structure": {"cell": {"a": 4.895, "b": 8.644, "c": 4.917, "beta": 98.41}, "sites": [["Hf", "2a", 0, 0, 0], ["Cu", "2d", 0, 0.5, 0.5], ["Au", "4g", 0, 0.3371, 0], ["Au", "4h", 0, 0.1635, 0.5]], "relaxed_in": "r²SCAN", "starting_structure": "a calculated one from the Alexandria database"}, "ground_state": {"method": "r²SCAN", "program": "our DFT code", "energy_above_hull_meV_per_atom": 63, "magnetic_order": "none"}, "notes_on_the_results": {"notes": ["Within 1.5 eV of the Fermi level the density of states, per eV and atom and averaged over about 0.1 eV, is highest (0.71) at the lower end of that range. Within 1.5 eV of the Fermi level it is lowest (0.14) at +0.90 eV."]}, "run_times": {"this_property": ["Our DFT code, r²SCAN single point with density of states (6 atoms, 567 k-points, 3,584-point k-mesh for the density of states): 33 s on 16 vCPUs (AMD EPYC)."]}}